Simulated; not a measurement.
{"material": "amorphous SiO₂/largely crystalline HfO₂ with an oxide layer of 50% La and 50% Li", "family": "dipole layers between amorphous silica and largely crystalline hafnia", "design": {"dopant": "La", "codopant": "Li", "share": 50}, "added_cations_1e14_per_cm2": {"La": 3.63, "Li": 3.63}, "method": "Learned potentials made this structure. NEP89 quenched the two films, and PET-MAD relaxed them, and then, with every mass set to 25 u, melted the middle of the stack at 5000 K, held it at 3200 K for 4.5 ps, cooled it to 1400 K in 9 ps and then to 100 K, and relaxed it. r²SCAN at 500 eV (PAW, Γ point, dipole correction) then relaxed it for up to 12 steps, towards 0.12 eV/Å. Atoms tagged 0 stayed where the potentials put them, and those tagged 2 moved as one body. The undoped stacks' and crystalline oxides' values were calculated beforehand in the DFT code, with the same PAW files. A threshold shift is the vacuum step of a blank, which is the same stack with a layer of HfO₂, less this stack's.", "check_against_measurements": "This method missed its check: for six elements, differences between mean shifts were 0.32 V off, where 0.25 was allowed and predicting no change gives 0.44. That supports a large change's direction, and not its size. The other quantities are unchecked. No measured shift was compared for Li.", "limits": "There is no silicon channel, gate metal or fixed charge, and the layer was put at the interface by hand. The potentials have no explicit long-range electrostatics. PET-MAD's energies favour large dipoles more than r²SCAN's do, so it probably exaggerates differences between layers. The slab's free faces can set its gap. The melt's height is fixed by an assumed volume for each oxide, which the added thickness mostly repeats.", "note": "This is one small glass. Its step scatters from glass to glass by 0.6 to 1.2 V, depending on the layer, so only the mean of many is a prediction. A state's shares are as the DFT code divides it among the atoms, and another division would give other shares.", "zero_of_the_shifts": "The blank only adds HfO₂ to HfO₂, which should shift nothing, yet its vacuum step lies 0.26 ± 0.05 V from that of the stack with no layer, for an unknown cause. So the zero of these shifts is unsure by about that much, and those from the blank were mostly more negative than the measured ones.", "threshold_shift_of_all_cells_V": {"mean": -0.989, "standard_error": 0.079, "cells": 128, "mean_from_the_stack_with_no_layer": -0.724}, "r2SCAN": {"vacuum_step_hafnia_less_silica_eV": -1.216, "slab_gap_eV": 3.755, "highest_filled_state_shares": {"O": 0.93, "Si": 0.05, "Hf": 0.0, "Li": 0.02, "La": 0.0}, "lowest_empty_state_shares": {"O": 0.4, "Si": 0.0, "Hf": 0.59, "Li": 0.0, "La": 0.01}, "threshold_shift_V": -0.461, "largest_force_left_eV_per_angstrom": 0.101, "dopants": {"La": {"effective_coordination_number": 5.52, "oxygen_bond_angstrom": 2.432, "share_of_its_oxygens_on_Si": 0.45, "share_of_its_oxygens_on_Hf": 0.6}, "Li": {"effective_coordination_number": 3.0, "oxygen_bond_angstrom": 1.958, "share_of_its_oxygens_on_Si": 0.71, "share_of_its_oxygens_on_Hf": 0.43}}, "Si_O_Si_bridges": 42, "oxygens_on_one_Si": 12, "O_O_bonds": 0}, "structure_from_the_learned_potentials": {"cell_angstrom": [10.5, 10.5, 29.0], "elements": "O O O O Si O O Si Si Si O O Si O O O O Si Si O O O O O Si Si O Si O O O O O Si Si Si O Si Si Si Si O O O O O O Si O O O O O O O O O O Si Si Si O O Si O O Si O O O Si O O O Hf O O Hf O O O Hf O O Hf O Hf Hf O O O O Hf Hf Hf O O O Hf Hf O O O O O O O Hf Hf Hf Hf O O Hf Hf O O O O Hf O O Hf Hf O Hf O Hf O O O Hf O O O O O O Hf O O O O O Li O O O Li O La O O O Li La Li O La La", "tags": "0100101111100111011011101001101010000000011100100110101000010000011011102121121212222122211211122112222222111111122211111211211212121212222212111111111111111111", "positions_angstrom": [[6.782, 2.084, 7.723], [9.516, 7.817, 11.196], [2.41, 1.189, 8.52], [6.141, 0.869, 5.483], [1.639, 5.864, 12.224], [6.708, 7.78, 6.752], [4.446, 4.324, 14.56], [10.326, 1.925, 11.28], [10.233, 4.852, 9.981], [8.541, 9.353, 14.626], [2.302, 4.615, 13.057], [4.824, 8.987, 5.604], [7.979, 6.825, 7.17], [5.373, 10.491, 12.628], [4.701, 6.348, 9.866], [0.973, 5.508, 10.795], [10.348, 5.186, 8.405], [2.319, 0.521, 9.981], [8.488, 7.128, 10.086], [9.706, 1.882, 8.126], [1.289, 1.278, 10.959], [0.413, 6.408, 13.181], [8.805, 5.547, 10.316], [5.014, 4.557, 7.92], [5.089, 10.322, 11.079], [10.426, 5.354, 6.79], [1.465, 5.712, 6.338], [9.22, 1.732, 14.272], [2.066, 9.413, 9.627], [2.702, 5.34, 8.615], [10.188, 3.334, 10.513], [10.083, 3.88, 6.233], [10.032, 2.044, 12.859], [9.359, 0.531, 8.96], [7.016, 2.098, 6.11], [4.957, 0.007, 6.211], [5.346, 5.989, 5.662], [6.513, 0.741, 8.58], [1.21, 9.049, 8.243], [5.143, 7.518, 6.271], [9.977, 2.309, 6.579], [7.016, 7.544, 10.48], [8.357, 0.349, 14.032], [8.348, 6.346, 13.144], [9.336, 6.486, 6.294], [7.905, 10.429, 8.599], [3.663, 0.596, 10.832], [2.366, 6.455, 7.488], [0.948, 1.643, 6.244], [7.23, 8.474, 14.709], [6.074, 0.715, 10.14], [7.331, 5.355, 7.359], [9.752, 8.581, 13.781], [8.602, 1.874, 5.77], [4.029, 3.762, 10.293], [1.222, 7.476, 8.034], [6.362, 3.542, 5.71], [3.753, 7.246, 7.134], [2.174, 0.802, 6.924], [5.522, 7.228, 10.953], [5.979, 4.816, 6.64], [10.334, 9.829, 8.519], [5.356, 10.391, 7.809], [4.13, 4.898, 9.236], [1.809, 9.721, 6.896], [2.689, 7.052, 12.149], [3.122, 3.57, 14.087], [3.577, 0.885, 6.104], [9.332, 0.883, 10.533], [4.014, 8.867, 14.863], [9.569, 7.268, 12.763], [8.545, 7.534, 8.489], [7.619, 5.738, 21.69], [4.122, 7.504, 17.817], [2.368, 6.857, 21.987], [2.371, 7.18, 19.792], [2.01, 3.365, 15.296], [9.37, 1.605, 21.988], [0.951, 10.067, 17.523], [7.617, 8.264, 21.498], [9.061, 4.225, 19.071], [4.118, 4.273, 23.087], [4.109, 3.017, 21.504], [5.868, 8.23, 23.45], [2.367, 1.608, 21.988], [9.492, 5.535, 16.18], [5.87, 6.856, 21.982], [4.117, 9.522, 23.085], [2.37, 5.423, 23.517], [3.483, 2.151, 13.397], [2.566, 9.726, 19.526], [0.615, 8.263, 21.501], [7.691, 8.326, 19.43], [1.852, 1.712, 16.405], [4.098, 2.871, 19.123], [5.871, 5.422, 23.51], [0.616, 3.014, 21.506], [5.838, 6.994, 19.876], [9.572, 0.515, 17.476], [5.869, 1.606, 21.987], [9.369, 2.978, 23.458], [2.365, 8.23, 23.456], [5.868, 0.17, 23.513], [2.369, 0.172, 23.514], [4.117, 0.491, 21.695], [7.617, 3.014, 21.503], [7.656, 6.914, 17.982], [9.582, 5.925, 18.099], [7.588, 2.709, 19.221], [0.419, 3.161, 19.436], [4.168, 8.614, 19.498], [2.186, 6.467, 15.95], [5.997, 9.376, 18.863], [0.618, 9.519, 23.085], [7.619, 9.518, 23.084], [9.369, 0.168, 23.515], [0.96, 4.874, 18.439], [2.307, 2.347, 19.864], [7.841, 1.546, 17.601], [5.716, 5.892, 18.062], [9.421, 7.125, 19.881], [7.619, 0.489, 21.696], [2.418, 6.189, 17.92], [4.188, 0.327, 14.202], [9.367, 8.227, 23.453], [0.799, 8.793, 19.332], [5.809, 6.276, 16.128], [7.62, 4.272, 23.083], [5.501, 0.62, 15.551], [9.367, 5.421, 23.512], [9.265, 9.591, 19.003], [0.619, 4.27, 23.09], [4.812, 8.746, 10.746], [5.867, 2.981, 23.455], [9.158, 9.484, 16.147], [0.619, 0.487, 21.695], [0.62, 5.736, 21.696], [2.367, 2.981, 23.46], [9.37, 6.855, 21.983], [4.11, 8.266, 21.501], [9.396, 1.78, 19.869], [4.117, 5.74, 21.696], [5.785, 1.899, 19.834], [2.308, 0.27, 15.146], [3.871, 2.533, 11.513], [10.241, 1.368, 15.504], [0.634, 7.448, 17.827], [8.178, 2.892, 14.681], [3.003, 7.927, 10.564], [0.398, 2.119, 17.769], [4.117, 6.583, 14.139], [5.518, 6.666, 12.427], [3.878, 4.84, 18.489], [6.364, 4.043, 18.316], [0.795, 5.081, 15.376], [1.215, 8.696, 15.654], [6.886, 1.854, 15.864], [3.504, 1.993, 17.484], [5.816, 8.978, 16.373], [7.602, 5.221, 14.855]]}, "structure_after_r2SCAN": {"cell_angstrom": [10.5, 10.5, 29.0], "elements": "O O O O Si O O Si Si Si O O Si O O O O Si Si O O O O O Si Si O Si O O O O O Si Si Si O Si Si Si Si O O O O O O Si O O O O O O O O O O Si Si Si O O Si O O Si O O O Si O O O Hf O O Hf O O O Hf O O Hf O Hf Hf O O O O Hf Hf Hf O O O Hf Hf O O O O O O O Hf Hf Hf Hf O O Hf Hf O O O O Hf O O Hf Hf O Hf O Hf O O O Hf O O O O O O Hf O O O O O Li O O O Li O La O O O Li La Li O La La", "tags": "0100101111100111011011101001101010000000011100100110101000010000011011102121121212222122211211122112222222111111122211111211211212121212222212111111111111111111", "positions_angstrom": [[6.782, 2.084, 7.723], [9.483, 8.018, 11.096], [2.41, 1.189, 8.52], [6.141, 0.869, 5.483], [1.582, 6.197, 12.128], [6.708, 7.78, 6.752], [4.31, 4.665, 14.576], [10.333, 2.017, 11.194], [10.233, 4.931, 9.972], [8.244, 9.75, 14.339], [2.258, 5.001, 12.998], [4.824, 8.987, 5.604], [7.979, 6.825, 7.17], [5.311, 10.734, 12.634], [4.659, 6.373, 9.911], [0.912, 5.697, 10.767], [10.348, 5.186, 8.405], [2.304, 0.522, 9.976], [8.476, 7.177, 10.084], [9.706, 1.882, 8.126], [1.267, 1.272, 10.953], [0.417, 6.834, 13.122], [8.81, 5.606, 10.342], [5.014, 4.557, 7.92], [5.091, 10.378, 11.11], [10.426, 5.354, 6.79], [1.465, 5.712, 6.338], [8.985, 2.074, 13.997], [2.076, 9.416, 9.61], [2.702, 5.34, 8.615], [10.301, 3.392, 10.378], [10.083, 3.88, 6.233], [9.992, 2.343, 12.724], [9.359, 0.531, 8.96], [7.016, 2.098, 6.11], [4.957, 0.007, 6.211], [5.346, 5.989, 5.662], [6.513, 0.741, 8.58], [1.21, 9.049, 8.243], [5.143, 7.518, 6.271], [9.977, 2.309, 6.579], [6.987, 7.509, 10.481], [8.196, 0.687, 13.605], [8.355, 6.579, 12.995], [9.336, 6.486, 6.294], [7.905, 10.429, 8.599], [3.642, 0.599, 10.826], [2.366, 6.455, 7.488], [0.948, 1.643, 6.244], [6.96, 8.832, 14.267], [6.066, 0.742, 10.134], [7.331, 5.355, 7.359], [9.572, 8.926, 13.695], [8.602, 1.874, 5.77], [4.053, 3.756, 10.275], [1.222, 7.476, 8.034], [6.362, 3.542, 5.71], [3.753, 7.246, 7.134], [2.174, 0.802, 6.924], [5.517, 7.216, 11.02], [5.979, 4.816, 6.64], [10.334, 9.829, 8.519], [5.356, 10.391, 7.809], [4.13, 4.898, 9.236], [1.809, 9.721, 6.896], [2.651, 7.356, 11.969], [3.002, 3.917, 14.028], [3.577, 0.885, 6.104], [9.315, 0.951, 10.516], [3.739, 9.24, 14.718], [9.517, 7.586, 12.692], [8.545, 7.534, 8.489], [7.282, 6.441, 21.439], [3.816, 8.067, 17.58], [2.03, 7.56, 21.736], [2.024, 7.819, 19.554], [1.804, 3.703, 15.135], [9.032, 2.308, 21.737], [0.604, 10.646, 17.218], [7.28, 8.967, 21.247], [8.708, 4.854, 18.812], [3.78, 4.976, 22.836], [3.772, 3.719, 21.252], [5.53, 8.932, 23.198], [2.03, 2.311, 21.737], [9.07, 6.025, 15.947], [5.532, 7.558, 21.73], [3.779, 10.225, 22.833], [2.033, 6.126, 23.265], [3.399, 2.525, 13.302], [2.239, 10.335, 19.196], [0.277, 8.966, 21.249], [7.385, 8.973, 19.196], [1.583, 2.097, 16.302], [3.799, 3.479, 18.895], [5.533, 6.124, 23.259], [0.278, 3.717, 21.254], [5.5, 7.637, 19.64], [9.199, 1.091, 17.182], [5.531, 2.309, 21.735], [9.031, 3.681, 23.207], [2.028, 8.933, 23.205], [5.53, 0.873, 23.262], [2.031, 0.875, 23.263], [3.78, 1.194, 21.443], [7.28, 3.716, 21.251], [7.302, 7.563, 17.75], [9.224, 6.526, 17.808], [7.265, 3.334, 18.982], [0.079, 3.768, 19.162], [3.858, 9.245, 19.217], [1.914, 6.942, 15.749], [5.693, 9.989, 18.591], [0.28, 10.222, 22.834], [7.281, 10.221, 22.832], [9.031, 0.871, 23.264], [0.602, 5.482, 18.197], [1.973, 2.988, 19.617], [7.544, 2.217, 17.347], [5.379, 6.477, 17.869], [9.101, 7.776, 19.624], [7.281, 1.192, 21.445], [2.083, 6.762, 17.735], [3.996, 0.682, 14.084], [9.03, 8.93, 23.202], [0.459, 9.395, 19.061], [5.548, 6.776, 15.921], [7.282, 4.975, 22.832], [5.29, 0.998, 15.425], [9.029, 6.124, 23.261], [8.954, 10.224, 18.761], [0.281, 4.973, 22.838], [4.873, 8.777, 10.854], [5.529, 3.684, 23.203], [8.522, 10.042, 15.946], [0.281, 1.19, 21.444], [0.282, 6.439, 21.445], [2.029, 3.683, 23.209], [9.032, 7.558, 21.732], [3.772, 8.969, 21.249], [9.054, 2.434, 19.647], [3.779, 6.443, 21.444], [5.469, 2.512, 19.614], [2.096, 0.72, 14.972], [3.923, 2.568, 11.494], [9.935, 1.733, 15.282], [0.31, 8.042, 17.548], [7.907, 3.223, 14.335], [3.147, 7.967, 10.34], [0.056, 2.69, 17.518], [3.861, 6.954, 14.085], [5.516, 6.618, 12.496], [3.532, 5.433, 18.279], [5.974, 4.631, 18.126], [0.443, 5.607, 15.119], [1.049, 9.185, 15.4], [6.567, 2.341, 15.653], [3.242, 2.498, 17.312], [5.745, 9.332, 16.136], [7.166, 5.529, 14.469]]}, "run_times": ["melt and quench of 2 cells with the learned potential PET-MAD, 64 runs (160 atoms): 3,018 to 5,734 s each on 4 vCPUs (AMD EPYC, Intel Xeon).", "r²SCAN relaxation, 128 runs (160 atoms): 147 to 932 s each on 16 vCPUs (AMD EPYC, Intel Xeon).", "HSE06 single point, 4 runs (160 atoms): 391 to 880 s each on 16 vCPUs (AMD EPYC, Intel Xeon)."]}